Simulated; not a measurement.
{"material": "amorphous Ge₃₉Se₄₀Te₂₁", "family": "selector and phase-change alloys", "design": {"base": "Se", "second": "Ge", "second_percent": 39, "third": "Te", "third_percent": 21, "fourth": null, "fourth_percent": 0}, "nominal_atomic_percent": {"Ge": 39.0, "Se": 40.0, "Te": 21.0}, "method": "One cell of this glass, which learned potentials quenched from the melt and DFT then relaxed. One cell's values scatter about the glass's. The melts were cooled under a load, which was chosen to bring six trial glasses near their measured densities. So fast a quench leaves more disorder than a real glass has, and the composition may really crystallise or unmix. VASP then calculated the cells in r²SCAN+rVV10 at one k-point, without spin. A learned potential proposes how the ions follow a strain or a field, and directions in which it slides are pinned. That can leave one cell's modulus a fifth too high. The moduli are Voigt's averages, an upper bound. Neighbours are counted within 0.4 Å of the sum of their covalent radii but not across four-membered rings, and their means are over the atoms. The mean bond length averages each kind of bond's median. The formation energy is from the elements' crystals and molecules, with no correction. The electrons' responses are plain r²SCAN's. The spectrum is of independent electrons on a finer mesh, with the empty bands raised by HSE06's shift. Tauc's line is fitted where α is 100,000 to 400,000 per cm. The index is at 1550 nm, from that spectrum alone. The index leaves out the defects' absorption, below the Tauc gap or under 0.25 eV in r²SCAN. A nearly gapless cell's index can be a fifth from the others'.", "check_against_measurements": {"summary": "Against measurements on chalcogenide films and glasses, this method's mean error, and its root-mean-square error in a change, were: density 3% low and 4% (32 cases, and 1 with no value); Young's modulus 14% low and 20% (32 cases); index 7% high and 11% (18 cases); dielectric constant κ 4% high and 24% (8 cases, and 2 with no value); Tauc gap 22% low and 29% (27 cases). Over amorphous materials of all sorts, they were 1% high and 2% for 50 bond lengths, and 1% high and 13% for 53 coordination numbers. Between like materials the Tauc gap did no better than predicting no change. There were too few cases to judge dielectric constant κ. No formation energy or thermal conductivity was compared.", "properties": {"density": {"bar": "met", "least_change_taken_as_resolved": "10%"}, "Young's modulus": {"bar": "missed, with an error in a change of 20%, against a bar of 13% and 44% for predicting no change", "least_change_taken_as_resolved": "22%"}, "refractive index": {"bar": "missed, with an error in a change of 11%, against a bar of 3.5% and 22% for predicting no change", "least_change_taken_as_resolved": "13%"}, "mean bond length": {"bar": "missed, with an error in a change of 2.7% among films, against a bar of 2% and 22% for predicting no change", "least_change_taken_as_resolved": "4%"}, "mean coordination number": {"bar": "missed, with an error in a change of 13% (15% among films), against a bar of 10% and 69% for predicting no change", "least_change_taken_as_resolved": "17%"}}, "failed": {"Tauc gap, between like materials": "an error in a change of 29%, against a bar of 9% and 24% for predicting no change"}}, "atoms_in_the_cell": {"Ge": 39, "Se": 40, "Te": 21}, "density_g_per_cm3": 4.7, "youngs_modulus_gpa": 19.815, "mean_coordination": 2.8, "mean_bond_length_angstrom": 2.48, "formation_energy_ev_per_atom": -0.096, "static_dielectric_constant": 14.084, "refractive_index": 3.194, "tauc_gap_ev": 0.867, "bulk_modulus_gpa": 16.101, "shear_modulus_gpa": 7.651, "electronic_dielectric_constant": 9.055, "hse06_gap_between_levels_at_gamma_ev": 0.681, "failures": [], "structure_from_the_learned_potential": {"cubic_cell_side_angstrom": 14.484, "positions_angstrom": {"Ge": [[12.455, 12.734, 11.259], [9.55, 6.64, 11.09], [0.982, 3.191, 9.796], [5.088, 7.186, 9.402], [7.45, 7.992, 8.877], [10.251, 9.602, 8.366], [3.431, 4.49, 12.214], [1.567, 4.536, 0.915], [2.392, 7.627, 13.469], [1.182, 12.213, 5.759], [6.07, 1.319, 12.29], [10.524, 0.009, 13.736], [11.574, 8.617, 2.601], [4.059, 11.19, 8.557], [0.213, 11.397, 9.242], [8.684, 1.329, 5.932], [9.1, 10.004, 0.602], [7.595, 12.648, 7.143], [0.859, 14.357, 4.542], [3.992, 12.826, 14.069], [11.584, 0.718, 3.776], [4.766, 6.725, 1.579], [4.259, 3.337, 8.638], [11.585, 1.674, 10.776], [8.282, 6.547, 2.241], [9.291, 3.261, 12.461], [6.379, 12.362, 13.052], [2.594, 8.686, 6.063], [12.546, 6.135, 8.668], [5.387, 7.106, 4.028], [13.278, 6.251, 5.664], [12.409, 9.331, 6.753], [6.639, 3.207, 3.71], [7.987, 14.374, 4.068], [3.406, 11.131, 12.285], [2.786, 12.521, 2.445], [14.114, 3.156, 3.051], [1.298, 0.252, 11.224], [4.434, 5.515, 5.595]], "Se": [[2.284, 6.231, 6.12], [8.375, 12.225, 0.001], [3.365, 8.883, 8.585], [0.798, 2.292, 1.143], [8.428, 3.565, 5.222], [11.774, 2.881, 2.797], [4.405, 6.787, 12.536], [3.156, 12.505, 10.349], [0.262, 2.459, 11.892], [2.183, 1.301, 9.044], [8.754, 5.514, 13.042], [3.059, 0.013, 3.703], [1.651, 13.043, 0.47], [5.742, 5.455, 7.613], [7.019, 12.341, 4.834], [4.71, 9.167, 4.877], [7.722, 7.068, 4.452], [8.549, 5.832, 9.134], [13.619, 11.623, 6.873], [8.378, 8.947, 6.939], [6.694, 13.834, 11.129], [6.348, 1.025, 2.785], [14.134, 7.764, 7.73], [9.47, 2.885, 10.173], [7.215, 4.447, 1.706], [12.656, 10.531, 10.428], [11.056, 6.233, 6.835], [6.434, 11.261, 8.714], [3.421, 12.434, 6.645], [4.468, 3.311, 4.724], [7.832, 1.909, 13.796], [13.151, 8.589, 4.451], [4.912, 11.932, 1.628], [11.414, 2.481, 13.218], [3.928, 4.477, 1.084], [9.847, 14.043, 2.638], [13.015, 9.461, 0.916], [9.862, 10.211, 2.883], [13.911, 13.812, 9.662], [2.596, 4.988, 9.774]], "Te": [[0.742, 5.641, 13.154], [10.848, 6.179, 2.148], [10.099, 12.171, 7.723], [11.205, 9.335, 13.598], [1.343, 10.724, 3.656], [7.169, 0.646, 7.88], [11.206, 1.015, 6.342], [1.288, 9.641, 12.267], [0.455, 2.257, 5.39], [8.815, 9.16, 10.967], [10.1, 13.758, 11.091], [5.885, 3.493, 10.853], [0.246, 5.658, 2.828], [13.06, 13.317, 13.662], [13.465, 3.758, 8.203], [13.417, 13.536, 3.001], [12.14, 6.588, 11.165], [2.701, 8.325, 1.446], [3.902, 0.932, 13.658], [5.715, 9.978, 12.094], [7.145, 8.162, 0.488]]}}, "structure_relaxed_by_dft": {"cubic_cell_side_angstrom": 14.524, "positions_angstrom": {"Ge": [[12.437, 12.813, 11.28], [9.607, 6.65, 11.067], [0.976, 3.196, 9.722], [5.1, 7.163, 9.446], [7.431, 8.049, 8.858], [10.296, 9.583, 8.499], [3.39, 4.437, 12.124], [1.678, 4.671, 0.962], [2.442, 7.614, 13.402], [1.184, 12.168, 5.838], [6.037, 1.341, 12.322], [10.663, 0.068, 13.86], [11.479, 8.646, 2.577], [4.037, 11.176, 8.62], [0.165, 11.379, 9.296], [8.727, 1.315, 5.991], [8.886, 10.053, 0.683], [7.607, 12.644, 7.222], [0.86, 14.308, 4.637], [4.041, 12.887, 14.169], [11.673, 0.702, 3.812], [4.738, 6.952, 1.817], [4.242, 3.365, 8.567], [11.77, 1.631, 10.919], [8.3, 6.442, 2.21], [9.399, 3.277, 12.392], [6.277, 12.344, 13.026], [2.596, 8.77, 6.129], [12.596, 6.192, 8.65], [5.494, 7.236, 4.2], [13.221, 6.335, 5.592], [12.29, 9.329, 6.705], [6.701, 3.182, 3.74], [8.04, 14.41, 4.129], [3.312, 11.164, 12.355], [2.855, 12.497, 2.519], [14.315, 3.124, 3.091], [1.246, 0.227, 11.177], [4.467, 5.546, 5.598]], "Se": [[2.312, 6.296, 6.037], [8.223, 12.254, 0.03], [3.349, 8.857, 8.673], [1.125, 2.366, 1.233], [8.478, 3.556, 5.252], [11.997, 2.792, 2.707], [4.419, 6.713, 12.473], [3.071, 12.509, 10.354], [0.286, 2.497, 11.838], [2.172, 1.293, 8.982], [8.828, 5.507, 13.012], [3.063, 14.473, 3.794], [1.719, 13.011, 0.542], [5.761, 5.412, 7.597], [7.135, 12.332, 4.873], [4.755, 9.297, 4.978], [7.851, 7.129, 4.412], [8.555, 5.859, 9.134], [13.637, 11.557, 6.908], [8.434, 9.018, 6.946], [6.599, 13.86, 11.172], [6.37, 1.002, 2.846], [14.133, 7.803, 7.608], [9.822, 3.022, 10.121], [7.309, 4.328, 1.7], [12.621, 10.581, 10.519], [11.032, 6.351, 6.868], [6.416, 11.294, 8.817], [3.485, 12.325, 6.616], [4.494, 3.374, 4.656], [7.935, 1.889, 13.678], [13.116, 8.672, 4.36], [5.0, 11.97, 1.714], [11.478, 2.536, 13.315], [4.082, 4.74, 1.119], [9.871, 14.208, 2.627], [12.807, 9.605, 0.873], [9.652, 10.148, 2.944], [13.889, 13.843, 9.623], [2.571, 5.024, 9.732]], "Te": [[0.747, 5.647, 13.226], [10.871, 6.189, 2.05], [10.067, 12.197, 7.975], [10.934, 9.324, 13.673], [1.304, 10.741, 3.659], [7.195, 0.616, 7.932], [11.271, 1.054, 6.361], [1.23, 9.554, 12.219], [0.507, 2.195, 5.473], [8.796, 9.141, 11.018], [10.072, 13.847, 11.248], [5.898, 3.475, 10.805], [0.259, 5.683, 2.883], [13.211, 13.514, 13.607], [13.497, 3.812, 8.122], [13.449, 13.478, 3.104], [12.221, 6.626, 11.158], [2.775, 8.521, 1.314], [4.02, 0.996, 13.888], [5.648, 9.984, 12.098], [7.086, 7.969, 0.387]]}}, "run_times": ["melt and quench on a learned NEP in LAMMPS, and an anneal on PET-MAD-S 1.6, 6 runs (100 atoms): 1,011 to 1,357 s each on 4 vCPUs (AMD EPYC, Intel Xeon).", "r²SCAN+rVV10 relaxation in VASP, 6 runs (100 atoms): 500 to 824 s each on 16 vCPUs (AMD EPYC, Intel Xeon).", "r²SCAN response to a field in VASP, 4 runs (100 atoms): 1,568 to 3,337 s each on 16 vCPUs (AMD EPYC, Intel Xeon).", "r²SCAN+rVV10 force constants in VASP, 4 runs (100 atoms): 409 to 766 s each on 16 vCPUs (AMD EPYC, Intel Xeon).", "r²SCAN+rVV10 elastic constants in VASP, 6 runs (100 atoms): 538 to 846 s each on 16 vCPUs (AMD EPYC, Intel Xeon).", "HSE06 levels in VASP, 4 runs (100 atoms): 243 to 286 s each on 16 vCPUs (AMD EPYC).", "r²SCAN optical spectrum in VASP, 4 runs (100 atoms): 351 to 716 s each on 16 vCPUs (AMD EPYC, Intel Xeon)."]}